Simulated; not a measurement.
{"formula": "AcAmN2", "space_group": "R-3m", "property": "electric field gradients and quadrupole couplings", "method": {"name": "r²SCAN", "program": "dft", "known_error": "In our tests on 74 crystals, none a known magnet or with a U, 83 quadrupole couplings lay typically 10% from the measured ones, but small ones can be far off, and in four salts with nearly degenerate d orbitals Fe's Mössbauer splittings were mostly 1.6 to 3 times too large."}, "notes": ["The gradients are for atoms at rest. Vzz is the tensor's principal value of largest size. A coupling is the size of eQVzz/h, for the isotope's tabulated quadrupole moment Q (Stone, IAEA, INDC(NDS)-0833, 2021).", "Spin–orbit coupling is left out, which can move the gradients at and beside Am. In our tests it moved some heavy elements' by next to nothing, and Bi's in Bi₂Se₃ by over half.", "We haven't compared a gradient at Ac with measurement, so the known error doesn't cover it.", "The gradients are those of the magnetic state, whose order, uneven filling of the orbitals or slight distortion can give a site a gradient or an asymmetry that the structure's symmetry forbids. Where it makes a site's atoms differ, the largest is given. An NQR line leaves out the hyperfine field of that order, which would split it.", "The remaining notes are on the crystal's structure and ground state.", "Nearly all the compounds of Am from which the hull is built are copies of like elements' compounds, so a missing competing phase is likelier than usual.", "A partly filled 5f shell has several states in r²SCAN, and a calculation can end in one that is up to 0.1 eV per atom above the lowest, with another gap and another ranking of the magnetic orders. In our tests, r²SCAN's volumes for metals with moments on americium ran from 4 to 15% too large. In our tests against measurement, r²SCAN bound trivalent americium too weakly, by about 0.8 eV for each Am atom, and tetravalent by 0.4. So it can make americium divalent where it really isn't.", "The ground state's moments on americium are the spins alone, without the orbital moments that spin–orbit coupling brings. In trivalent americium, the usual kind, the orbital moment cancels the spin, so americium may really have no moment.", "DFT can miss strong correlation in the 5f bands of americium, so the real states at the Fermi level may be quite different.", "r²SCAN can give a metal moments that are too large, or that the real one lacks, and can choose the wrong order."], "caution": "Some of these results are doubtful; see the notes after them.", "values": {"sites": {"Ac": {"Vzz_1e21_V_per_m2": -26.5, "asymmetry": 0.0}, "Am": {"Vzz_1e21_V_per_m2": null}, "N": {"Vzz_1e21_V_per_m2": -0.28, "asymmetry": 0.0, "Vzz_axis": "along c", "isotope": "14N", "quadrupole_coupling_size_MHz": 0.139, "highest_NQR_line_MHz": 0.104}}}, "structure": {"cell": {"a": 3.703, "c": 18.28}, "sites": [["Ac", "3a", 0, 0, 0], ["Am", "3b", 0, 0, 0.5], ["N", "6c", 0, 0, 0.2408]], "relaxed_in": "r²SCAN", "starting_structure": "a guess, made by putting other elements into another crystal's structure, with its cell estimated from like compounds, by learned potentials and a fit to DFT's volumes"}, "ground_state": {"method": "r²SCAN", "program": "dft", "energy_above_hull_meV_per_atom": 88, "magnetic_order": "ferromagnetic"}, "notes_on_the_results": {"notes": ["In 10²¹ V/m², Vzz comes out as +21.2 (asymmetry 0.00) at Am. That isn't given as a value, since the f shell may be partly filled, and this calculation can't be relied on for which of its orbitals are filled.", "By Löwdin's projections, N's p orbital along the axis of Vzz holds 1.34 electrons, and the two across it 1.33 each on average. These counts move charge from anions to cations, so they compare only between sites with like neighbours, and to about 0.03 electron. In our tests an imbalance of under 0.2 electron followed the gradient poorly.", "At Ac, a coarser mesh of k-points may change the gradient by up to a quarter, or by 0.04 × 10²¹ V/m² where it is small.", "The remaining notes are on the crystal's structure and ground state.", "Spin–orbit coupling takes the ground state's density of states at the Fermi level from 0.54 to 0.83 per eV per atom. So large a change may come from a sharp peak, and is then unreliable."]}, "run_times": {"this_property": ["r²SCAN single point with electric field gradients, 2 runs (4 atoms, spin-polarised): 54 s (5,324 k-points) and 1.7 min (13,500 k-points) on 16 vCPUs (Intel Xeon).", "r²SCAN single point (4 atoms, 3,200 k-points, spin-polarised): 27 s on 16 vCPUs (Intel Xeon).", "Together these used 49 vCPU-minutes."]}}